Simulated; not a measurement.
{"formula": "PdS2", "space_group": "P2_1/c", "property": "one free layer's structure and bands, and the energy to peel it off the crystal", "method": {"name": "r²SCAN+rVV10, with HSE06 for the gap that is marked so", "program": "dft", "known_error": "In our tests its exfoliation energies lay within the wide scatter of measurements for three crystals and 35% under the one measurement for a fourth, the gaps of 11 monolayers were on average a fifth narrower than tunnelling spectra give on a substrate (which itself narrows them), and the ionisation energies of three dichalcogenides were within 0.15 eV of the usual values on a substrate, so that with the narrow gaps their affinities came out 0.4 to 0.6 eV too large, while wide-gap BN's ionisation energy was 1.5 eV too small. Those tests were all without HSE06."}, "notes": ["The layer's values leave out spin–orbit coupling.", "The layer was relaxed with about 14 Å of vacuum between its images, keeping its symmetry, and wasn't tested for distortions or unstable vibrations. Its cell is converged to about 0.3% by its stress, with any steps made between relaxations in fixed cells.", "The space group and the ground state are the bulk crystal's, as are the sizes of the errors in the later notes, though their warnings about the method hold for the layer too."], "caution": "Some of these results are doubtful; see the notes after them.", "structure": {"free_layer": {"layer_group_in_its_standard_setting": "p2_1/b11", "cell": {"a": 5.407, "b": 5.526, "gamma": 90.0}, "columns": ["element", "x", "y", "height_Å"], "atoms": [["Pd", 0.0, 0.0, 0.0], ["Pd", 0.5, 0.5, 0.0], ["S", 0.6025, 0.8896, -0.647], ["S", 0.8975, 0.3896, -0.647], ["S", 0.1025, 0.6104, 0.647], ["S", 0.3975, 0.1104, 0.647]], "relaxed_in": "r²SCAN+rVV10"}, "bulk_crystal": {"cell": {"a": 3.982, "b": 5.441, "c": 5.551, "beta": 107.62}, "sites": [["Pd", "2a", 0, 0, 0], ["S", "4e", 0.1682, 0.1035, 0.6464]], "relaxed_in": "r²SCAN+rVV10", "starting_structure": "a calculated one from the Alexandria database"}}, "values": {"exfoliation_energy_meV_per_Å2": 26.3, "exfoliation_energy_meV_per_atom": 133, "layer_band_gap_eV": 1.42, "layer_gap_is_direct": false, "layer_least_direct_gap_eV": 1.86, "layer_valence_top_at": "Γ", "layer_conduction_bottom_at": "S", "layer_band_gap_hse06_eV": 2.25, "layer_ionisation_energy_eV": 5.75, "layer_electron_affinity_eV": 4.33, "layer_magnetic_order": "none", "layer_thickness_between_outermost_nuclei_Å": 1.29, "layer_strain_when_freed_percent": {"least": -0.6, "greatest": -0.5}, "layer_spacing_in_the_crystal_Å": 3.8, "shortest_contact_between_layers_Å": 3.35}, "ground_state": {"method": "r²SCAN+rVV10", "program": "dft", "energy_above_hull_meV_per_atom": 0, "magnetic_order": "none"}, "notes_on_the_results": {"notes": ["Where the edges lie is less sure than the gap, since other valleys may come close.", "In HSE06, by the DFT code, at the same positions and without spin–orbit coupling, the layer's gap is 2.25 eV, indirect by 0.43 eV. The crystal's gap in HSE06 is 1.49 eV.", "The shortest contact between the crystal's layers is Pd–S, which may be partly a chemical bond, unlike those in the van der Waals crystals of our tests.", "The remaining notes are on the crystal's structure and ground state.", "At its size, the gap in r²SCAN+rVV10 is typically 20 to 40% too narrow, by our tests, and can be under half the real one."]}, "run_times": {"this_property": ["r²SCAN+rVV10 single point, 12 runs (6 atoms): from 8 s (20 k-points, cell with vacuum) to 15 s (360 k-points) on 4 vCPUs, summing to 2.5 min.", "r²SCAN+rVV10 single point (6 atoms, 360 k-points): 7 s on 16 vCPUs (AMD EPYC).", "r²SCAN+rVV10 relaxation in a fixed cell, 4 runs (6 atoms, 36 k-points, cell with vacuum): from 5 s (3 steps) to 7 s (4 steps) on 16 vCPUs (AMD EPYC), summing to 23 s.", "r²SCAN+rVV10 single point with band energies (6 atoms, 20 k-points, bands at 56 k-points, cell with vacuum): 8 s on 16 vCPUs (AMD EPYC).", "r²SCAN+rVV10 single point with band energies, 5 runs (6 atoms, 20 k-points, cell with vacuum): from 10 s (bands at 7 k-points) to 20 s (bands at 45 k-points) on 4 vCPUs (Intel Xeon), summing to 67 s.", "HSE06 single point with band energies (6 atoms, 36 k-points, bands at 4 k-points): 20 s on 32 vCPUs (AMD EPYC).", "HSE06 single point with band energies (6 atoms, 150 k-points, bands at 8 k-points): 19 s on 16 vCPUs (AMD EPYC).", "Together these used 40 vCPU-minutes."]}}